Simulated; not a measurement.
{"material": "amorphous Hf₀.₇Si₀.₃O₂ on GaN", "family": "amorphous insulators on GaN and silicon carbide", "design": {"channel": "GaN", "host": "Hf", "guest": "Si", "share": 0.3, "nitrogen": 0}, "what": "one cell of amorphous Hf₀.₇Si₀.₃O₂", "formula": "Hf24O68Si10", "method": "Quenched from the melt with the learned potential PET-MAD, which also gave the vibrations, and relaxed with its cell in r²SCAN (our DFT code). The gap with vibrations is from one snapshot, so its difference from the gap at rest is noisy. A gap is at Γ. It passes over one filled level for every 20 anions, and up to as many empty ones that are spread over fewer than ten atoms. The optical permittivity is from r²SCAN in VASP.", "check_against_measurements": {"summary": "Barriers for holes were compared with 18 photoemission values from three groups, mostly of simple oxides on GaN. A change of insulator within one group's values was 0.63 eV off, against 1.03 eV for predicting no change, but among the metal oxides alone it was hardly better than predicting no change. Barriers for electrons failed the same check (1.6 eV off, no better than no change), and oxynitrides, the interface's own dipole and the other properties are unchecked.", "properties": {"barrier for holes": {"bar": "missed, with an error in a change of 0.63 eV, where 0.5 was allowed and predicting no change gives 1.03", "least_change_taken_as_resolved": "0.65 eV"}}, "failed": {"barrier for electrons": "an error in a change of 1.63 eV, against a bar of 0.50 and 1.60 for predicting no change"}}, "caveats": ["The hybrid's gaps of these glasses can miss those of real films by about 2 eV either way. Silica's is 9.9 eV against a measured 8.9 (Afanas'ev and Stesmans, 2000), and MgO's barriers on GaN are 2.3 eV for holes and 0.1 for electrons, against a measured 1.2 and 2.8 (Supardan and colleagues, 2019)."], "caution": "Some of these results are doubtful; see the notes after them.", "quench_ps": 13.8, "partly_crystallised": false, "density_g_cm3": 6.984, "optical_permittivity_zz": 3.535, "gap_ev": {"r2scan": 4.729, "hse06": 5.846, "dielectric_dependent_pbe0": 6.926, "dielectric_dependent_pbe0_with_vibrations": 6.783}, "cations": {"Hf": {"anions_around": 6.167, "median_bond_angstrom": 2.094}, "Si": {"anions_around": 4.1, "median_bond_angstrom": 1.635}}, "largest_force_left_ev_angstrom": 0.032, "structure_from_learned_potential": {"lattice_angstrom": [[11.068, 0.0, 0.0], [0.0, 11.068, 0.0], [0.0, 0.0, 11.068]], "sites_fractional": [["O", 0.3453, 0.2072, 0.6653], ["Hf", 0.6396, 0.1635, 0.3484], ["Hf", 0.3357, 0.7493, 0.9618], ["Hf", 0.5701, 0.3522, 0.0897], ["O", 0.3103, 0.9403, 0.2569], ["O", 0.0672, 0.0964, 0.7609], ["O", 0.1404, 0.2956, 0.5963], ["Hf", 0.3322, 0.0516, 0.1141], ["Hf", 0.6373, 0.5904, 0.9176], ["Si", 0.5929, 0.3873, 0.7591], ["O", 0.8146, 0.87, 0.7904], ["O", 0.6528, 0.5089, 0.0767], ["Hf", 0.3596, 0.0339, 0.4016], ["Si", 0.0171, 0.42, 0.929], ["O", 0.245, 0.9771, 0.5335], ["O", 0.632, 0.253, 0.7278], ["O", 0.6751, 0.1848, 0.0486], ["O", 0.2415, 0.9022, 0.0155], ["Hf", 0.3491, 0.8731, 0.6564], ["O", 0.0555, 0.5501, 0.9975], ["Si", 0.0929, 0.217, 0.1163], ["Hf", 0.3845, 0.7425, 0.3043], ["O", 0.8542, 0.4896, 0.579], ["O", 0.4254, 0.8307, 0.8329], ["O", 0.9119, 0.0479, 0.9147], ["O", 0.4542, 0.3667, 0.4307], ["O", 0.0339, 0.4331, 0.7843], ["O", 0.4114, 0.3961, 0.1527], ["O", 0.6086, 0.5655, 0.5358], ["Hf", 0.6173, 0.8756, 0.8133], ["O", 0.5089, 0.99, 0.0907], ["O", 0.483, 0.597, 0.3148], ["Si", 0.9381, 0.1904, 0.3266], ["O", 0.6894, 0.2419, 0.4986], ["O", 0.4698, 0.4194, 0.6865], ["O", 0.7205, 0.049, 0.6608], ["O", 0.6875, 0.9859, 0.9655], ["Hf", 0.8275, 0.0673, 0.0758], ["O", 0.0342, 0.8353, 0.8751], ["O", 0.2236, 0.7522, 0.66], ["O", 0.9338, 0.2756, 0.4435], ["O", 0.6277, 0.3307, 0.2663], ["Hf", 0.8938, 0.9128, 0.4293], ["O", 0.2773, 0.0129, 0.76], ["O", 0.0206, 0.5399, 0.317], ["O", 0.0151, 0.2684, 0.2275], ["Hf", 0.1006, 0.0014, 0.9227], ["O", 0.7352, 1.0, 0.4012], ["O", 0.4447, 0.1521, 0.2651], ["Hf", 0.3409, 0.313, 0.2911], ["O", 0.9296, 0.7558, 0.3526], ["O", 0.6572, 0.7052, 0.761], ["Si", 0.7209, 0.1921, 0.6313], ["O", 0.544, 0.3925, 0.8988], ["O", 0.2791, 0.1937, 0.4401], ["O", 0.088, 0.5487, 0.5373], ["O", 0.8092, 0.166, 0.25], ["O", 0.2273, 0.4281, 0.3905], ["O", 0.5207, 0.0599, 0.8494], ["Hf", 0.7489, 0.6271, 0.6185], ["O", 0.7853, 0.9211, 0.1634], ["O", 0.0724, 0.3035, 0.9985], ["O", 0.6262, 0.7642, 0.9771], ["O", 0.4176, 0.7548, 0.1235], ["O", 0.8515, 0.6757, 0.9319], ["Hf", 0.8924, 0.0326, 0.7289], ["Hf", 0.6051, 0.4919, 0.3758], ["Hf", 0.6062, 0.8856, 0.4762], ["Si", 0.9132, 0.5788, 0.0269], ["O", 0.459, 0.6057, 0.9211], ["O", 0.2975, 0.3305, 0.8784], ["Hf", 0.3221, 0.3588, 0.5618], ["Si", 0.8984, 0.622, 0.3012], ["O", 0.2369, 0.1175, 0.966], ["Hf", 0.357, 0.4834, 0.8295], ["O", 0.2285, 0.6631, 0.357], ["Hf", 0.6213, 0.8522, 0.1306], ["O", 0.7565, 0.7929, 0.5261], ["O", 0.9458, 0.6809, 0.7164], ["Hf", 0.3625, 0.1662, 0.846], ["O", 0.4563, 0.1861, 0.0152], ["O", 0.5728, 0.825, 0.3019], ["Hf", 0.968, 0.3612, 0.5976], ["O", 0.2355, 0.622, 0.8678], ["O", 0.9659, 0.9565, 0.5871], ["O", 0.035, 0.0824, 0.0884], ["O", 0.7719, 0.5648, 0.3461], ["O", 0.528, 0.0572, 0.4591], ["O", 0.874, 0.442, 0.9771], ["Si", 0.9131, 0.7673, 0.8298], ["O", 0.2288, 0.2028, 0.1753], ["O", 0.8822, 0.6337, 0.1544], ["O", 0.6969, 0.4884, 0.7639], ["Hf", 0.1863, 0.1196, 0.6237], ["Si", 0.1425, 0.5516, 0.3987], ["Hf", 0.1258, 0.6143, 0.7051], ["O", 0.2668, 0.4968, 0.6699], ["O", 0.8619, 0.2224, 0.6742], ["O", 0.985, 0.0546, 0.3559], ["O", 0.4126, 0.8434, 0.4649], ["O", 0.5373, 0.8872, 0.6481], ["Si", 0.5736, 0.0877, 0.9869]]}, "structure_after_r2scan": {"lattice_angstrom": [[10.973, -0.239, -0.06], [-0.239, 10.902, 0.036], [-0.06, 0.036, 11.24]], "sites_fractional": [["O", 0.3321, 0.1969, 0.6643], ["Hf", 0.6451, 0.166, 0.3481], ["Hf", 0.3352, 0.7452, 0.9608], ["Hf", 0.5775, 0.3558, 0.0924], ["O", 0.3164, 0.9366, 0.2571], ["O", 0.0673, 0.1067, 0.7789], ["O", 0.13, 0.2803, 0.5883], ["Hf", 0.3414, 0.0533, 0.1153], ["Hf", 0.6388, 0.5978, 0.9153], ["Si", 0.5963, 0.3867, 0.7619], ["O", 0.8222, 0.8641, 0.7854], ["O", 0.6624, 0.518, 0.0735], ["Hf", 0.3597, 0.0327, 0.4028], ["Si", 0.0201, 0.4203, 0.9328], ["O", 0.248, 0.9765, 0.5373], ["O", 0.6382, 0.2522, 0.7348], ["O", 0.6779, 0.1929, 0.0485], ["O", 0.249, 0.8981, 0.0196], ["Hf", 0.345, 0.873, 0.6582], ["O", 0.0561, 0.5553, 0.9991], ["Si", 0.0983, 0.2166, 0.1177], ["Hf", 0.3794, 0.7432, 0.3079], ["O", 0.8383, 0.4836, 0.576], ["O", 0.4231, 0.8282, 0.8314], ["O", 0.9188, 0.0325, 0.92], ["O", 0.455, 0.3693, 0.4346], ["O", 0.0349, 0.4339, 0.7899], ["O", 0.4191, 0.396, 0.1529], ["O", 0.6048, 0.5856, 0.5317], ["Hf", 0.6168, 0.8826, 0.8079], ["O", 0.5185, 0.9899, 0.0823], ["O", 0.4734, 0.5942, 0.3142], ["Si", 0.9403, 0.1944, 0.3207], ["O", 0.6861, 0.2384, 0.5046], ["O", 0.4733, 0.4131, 0.6864], ["O", 0.7169, 0.0442, 0.6697], ["O", 0.6946, 0.011, 0.9371], ["Hf", 0.8258, 0.0698, 0.0703], ["O", 0.0424, 0.8234, 0.8762], ["O", 0.2225, 0.7432, 0.6528], ["O", 0.924, 0.2833, 0.4319], ["O", 0.6332, 0.3367, 0.2701], ["Hf", 0.8985, 0.9179, 0.4396], ["O", 0.2582, 0.0001, 0.7663], ["O", 0.0124, 0.5419, 0.3213], ["O", 0.0247, 0.273, 0.2266], ["Hf", 0.1042, 0.9947, 0.9281], ["O", 0.7424, 0.0012, 0.4062], ["O", 0.4511, 0.1527, 0.2644], ["Hf", 0.3436, 0.3168, 0.2923], ["O", 0.9327, 0.7674, 0.3502], ["O", 0.6498, 0.7081, 0.7584], ["Si", 0.7187, 0.1896, 0.6353], ["O", 0.5467, 0.397, 0.8983], ["O", 0.2832, 0.1941, 0.4323], ["O", 0.0811, 0.5326, 0.5376], ["O", 0.8111, 0.1657, 0.2453], ["O", 0.2229, 0.4254, 0.3871], ["O", 0.5085, 0.061, 0.8463], ["Hf", 0.7497, 0.6298, 0.6234], ["O", 0.7683, 0.9248, 0.1516], ["O", 0.0793, 0.306, 0.0022], ["O", 0.6289, 0.7752, 0.9716], ["O", 0.4207, 0.7526, 0.125], ["O", 0.8486, 0.6681, 0.9296], ["Hf", 0.8928, 0.0384, 0.7407], ["Hf", 0.6001, 0.4987, 0.3797], ["Hf", 0.6066, 0.8829, 0.479], ["Si", 0.9117, 0.5751, 0.0289], ["O", 0.4575, 0.6053, 0.9279], ["O", 0.2976, 0.3287, 0.8756], ["Hf", 0.3179, 0.3476, 0.5611], ["Si", 0.8981, 0.631, 0.2979], ["O", 0.2383, 0.1166, 0.9731], ["Hf", 0.362, 0.4812, 0.8236], ["O", 0.2224, 0.6641, 0.3646], ["Hf", 0.6041, 0.8389, 0.1341], ["O", 0.7656, 0.802, 0.5337], ["O", 0.9443, 0.6739, 0.7158], ["Hf", 0.3534, 0.1614, 0.8422], ["O", 0.4591, 0.1881, 0.0115], ["O", 0.5715, 0.8227, 0.3083], ["Hf", 0.9637, 0.3651, 0.582], ["O", 0.2364, 0.6157, 0.8615], ["O", 0.9841, 0.9857, 0.5943], ["O", 0.0337, 0.0811, 0.0928], ["O", 0.7667, 0.5776, 0.3403], ["O", 0.5321, 0.0534, 0.455], ["O", 0.8761, 0.4328, 0.9819], ["Si", 0.9162, 0.7606, 0.8283], ["O", 0.2347, 0.2009, 0.1763], ["O", 0.8898, 0.6388, 0.1521], ["O", 0.701, 0.4942, 0.765], ["Hf", 0.1591, 0.1029, 0.6253], ["Si", 0.1373, 0.5452, 0.4005], ["Hf", 0.1257, 0.6019, 0.7071], ["O", 0.2663, 0.4886, 0.6665], ["O", 0.8636, 0.2223, 0.6719], ["O", 0.989, 0.0616, 0.3596], ["O", 0.4089, 0.8404, 0.4647], ["O", 0.5332, 0.8874, 0.6455], ["Si", 0.576, 0.0943, 0.9781]]}, "notes_on_the_results": {"known_limit": "Against 12 measured cases on GaN and SiC, ten of this method's conduction edges were within about 0.8 eV, as often high as low. MgO's was about 3 eV too low, and that of an oxide of Al and Ti 1.5 eV too high. So a change in the barrier for electrons between insulators was no better than predicting none. "}, "run_times": ["r²SCAN and HSE06 on the channel's crystal in our DFT code (4 atoms): 11 s on 16 vCPUs (Intel Xeon).", "melt, quench and vibrations of the glass with PET-MAD, 6 runs (102 atoms): 1,969 to 2,621 s each on 4 vCPUs (AMD EPYC).", "r²SCAN relaxation of the glass in our DFT code, 6 runs (102 atoms): 174 to 953 s each on 16 vCPUs (AMD EPYC, Intel Xeon).", "levels of the glass in our DFT code, once with HSE06 and twice with dielectric-dependent PBE0, 6 runs (102 atoms): 341 to 704 s each on 16 vCPUs (AMD EPYC, Intel Xeon).", "melt and quench of the insulator on the channel with PET-MAD, 10 runs (288 atoms): 689 to 1,713 s each on 16 vCPUs (AMD EPYC, Intel Xeon).", "r²SCAN relaxation of the stack in our DFT code, 10 runs (378 atoms): 384 to 1,219 s each on 16 vCPUs (AMD EPYC, Intel Xeon)."]}